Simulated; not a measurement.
{"formula": "Ba3NF3", "space_group": "P2_1/m", "property": "point defect", "of": {"defect": "interstitial F"}, "method": {"name": "r²SCAN supercell at one k-point, searched from several starting structures in PBEsol, relaxed in VASP, given its energies by single points in our DFT code, corrected for its size, and set against HSE06's band edges", "program": "VASP 6.6.1 for the supercells' structures, with our DFT code for their energies, our DFT code for the band edges and the permittivity, and pydefect 0.10.1 for the correction", "known_error": "This sort of defect wasn't checked systematically, but donors' levels deeper than 0.1 eV were 0.4 eV from measured ones on average, and anion vacancies' 0.6 eV, and localised holes were up to 0.8 eV too deep; formation energies were 0.5 eV off for Schottky and Frenkel pairs, nearly all in halides, and a like calculation of neutral oxygen vacancies was 0.8 eV off. All those tests but the oxygen vacancies' had VASP's energies for the supercells, and not our DFT code's. The cells weren't relaxed again in our DFT code, which would usually change the energies only slightly. A capture's relaxation and emission peak are more sensitive to that."}, "notes": ["Charges from +1 to −1 were calculated, in a supercell of 56 atoms whose images lie 11.1 Å apart. There, at one mean-value k-point, away from Γ, VASP relaxed eight defect structures with PBEsol, and then, with r²SCAN, the best at each charge that the defect held. A relaxation stops, often at its first step in the second functional, once it is predicted to gain under 4 meV more in the first or 8 meV in the second, and that gain is counted. One that runs out of steps may have up to 50 meV left. The size correction (after Kumagai and Oba) uses a static permittivity of 14 to 37 by axis.", "Only its likeliest places were calculated, so a lower one may have been missed. Only the nearest neighbours are listed, so longer bonds may be left out.", "The remaining notes are on the crystal's structure and ground state.", "The gap in r²SCAN is typically 20 to 30% too narrow, by our tests."], "caution": "Some of these results are doubtful; see the notes after them.", "structure": {"cell": {"a": 7.602, "b": 4.052, "c": 10.602, "beta": 102.14}, "sites": [["Ba", "2e", 0.0831, 0.25, 0.3677], ["Ba", "2e", 0.2247, 0.25, 0.9244], ["Ba", "2e", 0.5933, 0.25, 0.3453], ["N", "2e", 0.1675, 0.25, 0.657], ["F", "2e", 0.0103, 0.25, 0.108], ["F", "2e", 0.5544, 0.25, 0.0977], ["F", "2e", 0.6478, 0.25, 0.6053]], "relaxed_in": "r²SCAN", "starting_structure": "a calculated one from the Alexandria database"}, "values": {"host_band_gap_eV": 2.27, "stable_charges": [0, -1], "further_charges_may_be_stable": true, "transition_levels": [{"charges": "0/-1", "above_valence_band_eV": 0.68, "below_conduction_band_eV": 1.6, "kind": "hole localised at the defect"}], "formation_energy_with_fermi_level_at_valence_band_top_eV": {"0": 1.45, "-1": 2.12}, "formation_energy_with_fermi_level_in_mid_gap_eV": 0.98, "growth_for_these_energies": {"chemical_potentials_from_elements_at_0_K_eV": {"F": -6.02}, "in_equilibrium_with": ["the phases into which the crystal would decompose, in its place", "solid BaF₂ from the Materials Project", "solid Ba₂NF from the Materials Project", "solid Ba₁₂N₇ from our own calculations"]}, "unpaired_electrons": {"0": 1, "-1": 0}, "capture_of_a_carrier": {"charge_before": 0, "captures": "electron", "zero_phonon_line_eV": 1.6, "relaxation_energy_eV": 0.63, "mean_phonon_energy_meV": 30, "huang_rhys_factor": 20.9, "classical_barrier_to_nonradiative_capture_eV": 0.37, "emission_peak_if_radiative_eV": 0.97, "emission_width_at_300_K_eV": 0.45}}, "ground_state": {"method": "r²SCAN", "program": "our DFT code", "energy_above_hull_meV_per_atom": 41, "magnetic_order": "none"}, "notes_on_the_results": {"notes": ["Aligned by the mean electrostatic potential, HSE06's valence-band top lies 0.49 eV below r²SCAN's, and its conduction-band bottom 0.25 eV above r²SCAN's, whose gap is 1.53 eV with the supercell's settings. Unless it is said below, a deep level stays put while those edges move, so its depth changes by that edge's shift.", "The formation energies and levels are from single points in our DFT code with r²SCAN, at the same k-point, on the structures that VASP relaxed: the perfect cell's and the defect's at a charge of −1, and also as the trapped hole distorts it. The elements' energies are our DFT code's too, as the chemical potentials are. The structures, the spins, the orbitals that decide which states count and the relaxation that follows a capture are VASP's. So are r²SCAN's own gap and band edges above, and the energy by which the perfect crystal traps a carrier, which therefore compares only roughly with the energies here.", "At the level (0/−1) the hole is localised on a single N (one with 6 Ba neighbours). Its energy is taken from the orbital that it empties, in the distorted cell with that orbital filled, since r²SCAN would spread it out, and moves with the valence-band top from r²SCAN to HSE06. It isn't known whether the defect can turn positive, since no starting structure put a second hole into the first one's distortion.", "At a charge of −1, it has 3 Ba at 2.55 to 2.65 Å and 3 F at 2.66 to 2.74 Å. At a charge of 0 the defect has the localised hole. 61% of its orbital is on one N, with 17% in all on two Ba nearby. The N's 6 bonds to Ba, of 2.67 to 3.00 Å, change by between −0.07 and +0.16 Å.", "By these energies the crystal can't form from F₂ and N₂ at 1000 K and 1 bar (−1.09 eV for F and −1.03 eV for N), so, of the growths that its competing phases allow, the one that needs the least of those gases is taken, whether or not it is the best. These energies put the crystal 41 meV per atom above its competing phases of other formulas, so it is taken as level with them, which narrows the chemical potentials' range or fixes them. From its element at 0 K, whatever else that would form, it costs 6.02 eV less.", "At a charge of 0 the defect can capture an electron from the conduction-band bottom, which frees 1.60 eV. The atoms then move, by 3.5 amu^½ Å in mass-weighted distance, and give 0.63 eV to phonons, so the emission peaks at 0.97 eV. Of that relaxation, 0.38 eV is the correction for the cell's size, mostly for the ions' polarisation beyond it. The motion and its forces are only those within the cell. By the forces that set off that motion, the phonons' mean energy is 30 meV, and so the Huang–Rhys factor is 21. That makes the band 0.33 eV wide at half its height in the cold, and 0.45 eV at 300 K. The two states' parabolas cross 0.37 eV up, which is the classical barrier to capture without light. Any error in HSE06's gap passes into these energies. Stiff modes rule the phonons' mean energy, so the Huang–Rhys factor is a lower bound. In our tests in GaN, this method's emission peaks were 0.15 to 0.9 eV too low.", "By this method a hole also traps itself in the perfect crystal, by 0.48 eV, so no more than the rest of its depth binds it to the defect.", "With the Fermi level less than 0.15 eV below the conduction-band bottom its energy is below zero, so it would form until it had pushed the Fermi level back."]}, "run_times": {"this_property": ["Our DFT code, r²SCAN single point (14 atoms, 30 k-points): 10 s on 4 vCPUs (Intel Xeon).", "Our DFT code, HSE06 single point with band energies (14 atoms, 30 k-points, bands at 5 k-points): 84 s on 16 vCPUs (AMD EPYC).", "Our DFT code, r²SCAN single point with band energies (14 atoms, 70 k-points, bands at 4 k-points): 17 s on 4 vCPUs (Intel Xeon).", "Our DFT code, r²SCAN DFPT Γ-point phonons, permittivity and Born charges with their ground state (14 atoms, 48 k-points, further k-points of its own for the field's response): 52 s on 16 vCPUs (AMD EPYC).", "pydefect, finite-size charge corrections, 18 runs: 2 to 4 s each on 4 vCPUs (AMD EPYC), summing to 50 s.", "Our DFT code, r²SCAN single point, 3 runs (1 k-point): from 38 s (56 atoms) to 55 s (57 atoms, charged cell) on 4 vCPUs (Intel Xeon), summing to 2.4 min.", "Our DFT code, r²SCAN single point with band energies (14 atoms, 70 k-points, bands at 14 k-points): 19 s on 4 vCPUs (Intel Xeon).", "Its runs, timed or not, include those on the perfect crystal, and any on an element, but not those behind its hull of competing phases."]}}